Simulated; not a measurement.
{"formula": "BaCuMnS3", "space_group": "Cmcm", "property": "Bader charges", "method": {"name": "r²SCAN, with Bader's analysis of the density", "program": "our DFT code", "known_error": "In our tests on over 100 crystals, our DFT code's and VASP's mean charges of an element differed by 0.01 e in the median, and by about 0.3 e at most, in perchlorates, where our DFT code's match a calculation with all the electrons."}, "notes": ["Sites are numbered by element in the order of the structure's list, and are given only where an element's atoms differ by 0.05 e or more.", "A Bader charge is not an oxidation state: in a salt it's usually smaller, and in an alloy it also counts how the atoms share the space.", "Our own script averages the atoms' charges, and gives any maximum of the density on a bond between two like atoms of a non-metal or metalloid to those atoms.", "Electrons between the atoms, as in an electride, count as an atom's unless the density has a maximum there.", "The remaining notes are on the crystal's structure and ground state.", "Without a U, r²SCAN can turn an insulating sulfide or selenide with moments into a metal, as r²SCAN did GaV₄S₈ in our tests, though most such metals had no gap in HSE06 either.", "r²SCAN can give a metal moments that are too large, or that the real one lacks, and can choose the wrong order."], "values": {"mean_charges_e": {"Ba": 1.47, "Cu": 0.52, "Mn": 1.33, "S": -1.11}, "charges_of_unlike_sites_e": {"S1": -1.05, "S2": -1.14}, "mean_basin_volumes_Å3": {"Ba": 25.1, "Cu": 11.9, "Mn": 10.9, "S": 25.2}}, "structure": {"cell": {"a": 3.878, "b": 13.329, "c": 9.568}, "sites": [["Ba", "4c", 0, 0.2534, 0.25], ["Cu", "4c", 0, 0.535, 0.25], ["Mn", "4a", 0, 0, 0], ["S", "4c", 0, 0.9433, 0.25], ["S", "8f", 0, 0.3749, 0.5473]], "relaxed_in": "r²SCAN", "starting_structure": "a calculated one from the Open Quantum Materials Database"}, "ground_state": {"method": "r²SCAN", "program": "our DFT code", "energy_above_hull_meV_per_atom": 48, "magnetic_order": "ferromagnetic"}, "run_times": {"this_property": ["Our DFT code, r²SCAN single point with Bader charges (12 atoms, 432 k-points, spin-polarised): 56 s on 16 vCPUs (AMD EPYC)."]}}